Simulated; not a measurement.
{"formula": "Fe2Zn", "space_group": "I4_1/amd", "property": "relaxed structure and formation energy", "method": {"name": "r²SCAN", "program": "dft", "known_error": "On magnetic metals in our tests, it missed measured formation enthalpies by 0.08 eV per atom and volumes by 2% on average. Its competing phases and elements may have used any of our builds. Put on one zero, their energies agreed within 0.13 meV per atom in nine of ten, but about one magnetic run in fifty ended in another state."}, "notes": ["A learned potential took the relaxation's first steps, and DFT finished it. No distortion of lower symmetry was looked for, except any that an order of spins or orbitals brings, so the crystal may be unstable against one.", "The hull is built from a list of measured and predicted phases of these elements, in the same method. Most of those were relaxed by a learned potential and then loosely by DFT, which in a few left the potential's cell as it was.", "In our tests the cohesive energies of 22 transition metals missed by 0.4 eV per atom on average, and a compound carries its elements' errors in proportion.", "The states at the Fermi level are averaged over about 0.1 eV.", "A label such as Fe1 counts that element's sites, in the structure's order.", "The formation energy is relative to ferromagnetic bcc Fe and hcp Zn.", "r²SCAN puts the magnetic metals Cr, Fe and Co too low in energy beside many of their compounds, so one that has been made can seem unstable, most of all where that element is among its competing phases. In our tests, the formation energies of CoSb, Co₂P, Zr₂Co, HfCo₂, FeGe, FeSi and Cr₃Si lay about 0.1 to 0.2 eV per atom above measured ones, but those of Pt's alloys with Cr or Fe (CrPt₃, FePt, FePt₃ and Fe₃Pt) lay about as far below.", "r²SCAN can give a metal moments that are too large, or that the real one lacks, and can choose the wrong order."], "values": {"formation_energy_eV_per_atom": 0.007, "energy_above_hull_meV_per_atom": 22, "cohesive_energy_eV_per_atom": 3.59, "band_gap_eV": 0.0, "states_at_fermi_level_per_eV_per_atom": 0.42, "unenhanced_sommerfeld_coefficient_mJ_per_K2_per_mol_of_atoms": 0.98, "density_g_per_cm3": 7.99, "volume_Å3_per_atom": 12.26, "magnetic_order": "ferromagnetic", "kind_of_order_is_decided_in_this_method": true, "net_moment_μB_per_formula_unit": 5.21, "dimensions_of_bonding": 3, "is_polar": false, "nearest_neighbours_Å": {"Fe–Fe": 2.56, "Fe–Zn": 2.57}, "neighbours": {"Fe1": "8 Fe (2 at 2.56, 4 at 2.57 and 2 at 2.60 Å) and 4 Zn (2 at 2.57 and 2 at 2.61 Å) [cuboctahedron]", "Fe2": "6 Fe (2 at 2.56, 2 at 2.60 and 2 at 2.64 Å) and 6 Zn (4 at 2.57 and 2 at 2.62 Å) [cuboctahedron]", "Zn": "10 Fe (6 at 2.57, 2 at 2.61 and 2 at 2.62 Å) and 2 Zn at 2.61 Å [cuboctahedron]"}, "lowest_mixture_of_other_formulas": [{"formula": "Fe", "share_of_atoms": 0.518}, {"formula": "Fe4Zn9", "space_group": "I-43m", "share_of_atoms": 0.481, "formation_energy_eV_per_atom": -0.031, "structure_is_from": "the Materials Project"}], "energy_above_that_mixture_meV_per_atom": 22}, "structure": {"origin_choice": 2, "cell": {"a": 3.636, "c": 22.26}, "sites": [["Fe", "8e", 0, 0.25, 0.1236], ["Fe", "8e", 0, 0.25, 0.793], ["Zn", "8e", 0, 0.25, 0.292]], "relaxed_in": "r²SCAN", "before_relaxation": {"source": "a calculated one from the Alexandria database", "space_group": "I4_1/amd", "origin_choice": 2, "cell": {"a": 3.718, "c": 21.239}, "sites": [["Fe", "8e", 0, 0.25, 0.1243], ["Fe", "8e", 0, 0.25, 0.7941], ["Zn", "8e", 0, 0.25, 0.2923]]}}, "notes_on_the_results": {"notes": ["Another structure of this formula, one from Alexandria in space group P-3m1, lies 24 meV per atom above the crystal."]}, "run_times": {"relaxation_and_ground_state": ["The learned potential PET-OMat, first guess at the structure, which DFT may not use (12 atoms): 12 s on 4 vCPUs (AMD EPYC).", "r²SCAN single point, 10 runs (12 atoms): from 11 s (256 k-points, light settings) to 46 s (256 k-points, spin-polarised, light settings) on 4 vCPUs (Intel Xeon), summing to 4.2 min.", "r²SCAN single point, 7 runs (spin-polarised): from 16 s (24 atoms, 128 k-points, light settings) to 32 s (48 atoms, 64 k-points, light settings) on 16 vCPUs (Intel Xeon), summing to 3.0 min.", "r²SCAN relaxation, 5 runs (spin-polarised): from 22 s (12 atoms, 256 k-points, 6 steps) to 2.4 min (24 atoms, 128 k-points, 14 steps) on 16 vCPUs (Intel Xeon), summing to 4.5 min.", "r²SCAN single point with band energies (12 atoms, 675 k-points, bands at 157 k-points, spin-polarised): 48 s on 16 vCPUs (Intel Xeon).", "Together these used 2.5 vCPU-hours."]}}